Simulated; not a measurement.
{"material": "amorphous SiO₂/largely crystalline HfO₂ with an oxide layer of 75% Ra and 25% Ta", "family": "dipole layers between amorphous silica and largely crystalline hafnia", "design": {"dopant": "Ra", "codopant": "Ta", "share": 25}, "added_cations_1e14_per_cm2": {"Ra": 5.44, "Ta": 1.81}, "method": "Learned potentials made this structure. NEP89 quenched the two films, and PET-MAD relaxed them, and then, with every mass set to 25 u, melted the middle of the stack at 5000 K, held it at 3200 K for 4.5 ps, cooled it to 1400 K in 9 ps and then to 100 K, and relaxed it. r²SCAN at 500 eV (PAW, Γ point, dipole correction) then relaxed it for up to 12 steps, towards 0.12 eV/Å. Atoms tagged 0 stayed where the potentials put them, and those tagged 2 moved as one body. The undoped stacks' and crystalline oxides' values were calculated beforehand in the DFT code, with the same PAW files. A threshold shift is the vacuum step of a blank, which is the same stack with a layer of HfO₂, less this stack's.", "check_against_measurements": "This method missed its check: for six elements, differences between mean shifts were 0.32 V off, where 0.25 was allowed and predicting no change gives 0.44. That supports a large change's direction, and not its size. The other quantities are unchecked. No measured shift was compared for Ra.", "limits": "There is no silicon channel, gate metal or fixed charge, and the layer was put at the interface by hand. The potentials have no explicit long-range electrostatics. PET-MAD's energies favour large dipoles more than r²SCAN's do, so it probably exaggerates differences between layers. The slab's free faces can set its gap. The melt's height is fixed by an assumed volume for each oxide, which the added thickness mostly repeats.", "note": "This is one small glass. Its step scatters from glass to glass by 0.6 to 1.2 V, depending on the layer, so only the mean of many is a prediction. A state's shares are as the DFT code divides it among the atoms, and another division would give other shares.", "zero_of_the_shifts": "The blank only adds HfO₂ to HfO₂, which should shift nothing, yet its vacuum step lies 0.26 ± 0.05 V from that of the stack with no layer, for an unknown cause. So the zero of these shifts is unsure by about that much, and those from the blank were mostly more negative than the measured ones.", "threshold_shift_of_all_cells_V": {"mean": -0.951, "standard_error": 0.089, "cells": 128, "mean_from_the_stack_with_no_layer": -0.686}, "r2SCAN": {"vacuum_step_hafnia_less_silica_eV": -0.319, "slab_gap_eV": 3.75, "highest_filled_state_shares": {"O": 0.91, "Si": 0.01, "Hf": 0.03, "Ra": 0.05, "Ta": 0.0}, "lowest_empty_state_shares": {"O": 0.52, "Si": 0.02, "Hf": 0.23, "Ra": 0.08, "Ta": 0.14}, "threshold_shift_V": -0.688, "largest_force_left_eV_per_angstrom": 0.085, "dopants": {"Ra": {"effective_coordination_number": 6.58, "oxygen_bond_angstrom": 2.855, "share_of_its_oxygens_on_Si": 0.36, "share_of_its_oxygens_on_Hf": 0.61}, "Ta": {"effective_coordination_number": 4.94, "oxygen_bond_angstrom": 1.927, "share_of_its_oxygens_on_Si": 0.27, "share_of_its_oxygens_on_Hf": 0.55}}, "Si_O_Si_bridges": 46, "oxygens_on_one_Si": 5, "O_O_bonds": 0}, "structure_from_the_learned_potentials": {"cell_angstrom": [10.5, 10.5, 30.0], "elements": "O Si O Si O O O O O O Si O Si O O O O Si O Si O O O Si O O Si O O O O Si Si Si O O Si O Si O O O O O O O Si Si Si O Si O Si Si O Si O O O O Si O Si Si O O O O O O Si O O Hf O O Hf Hf Hf Hf O Hf O O Hf O Hf Hf Hf Hf O Hf O O O Hf O O Hf Hf O O O O O O O O O O O Hf Hf O O O O O Hf O Hf Hf O Hf Hf O O O Hf O O O O O O O Hf O O O O O O O O Ra Ra Ta O O O Ra Ra O O Ra O O O O Ra Ta O", "tags": "0111001110100100101001000110011000001110001100011101000001111011111110112112122221121222211112211221122221221212112122212112111222211211111212111111111111111111111", "positions_angstrom": [[3.092, 1.121, 7.626], [0.29, 7.964, 11.7], [5.412, 5.617, 9.839], [5.997, 8.636, 10.957], [2.183, 6.984, 5.835], [3.866, 6.94, 7.876], [1.501, 2.219, 9.685], [0.226, 6.57, 12.565], [1.83, 8.393, 11.504], [9.058, 6.115, 8.544], [3.184, 7.548, 11.304], [5.565, 9.463, 7.468], [1.804, 0.98, 8.592], [0.422, 5.293, 10.286], [3.583, 2.873, 5.812], [0.832, 9.074, 6.474], [9.537, 1.236, 9.97], [8.568, 6.41, 7.034], [1.414, 10.372, 9.763], [7.041, 9.083, 8.03], [3.903, 4.361, 8.109], [10.202, 1.294, 20.048], [1.005, 6.893, 8.147], [4.42, 4.039, 6.595], [9.868, 6.897, 6.145], [6.281, 7.218, 11.764], [6.472, 1.114, 11.474], [9.535, 0.22, 5.466], [8.294, 2.97, 8.095], [1.991, 4.605, 12.374], [4.361, 8.589, 10.879], [8.001, 0.454, 5.998], [0.483, 0.132, 6.2], [3.167, 1.306, 6.021], [6.786, 10.088, 5.26], [8.024, 4.979, 6.411], [3.367, 5.209, 13.056], [7.23, 4.935, 12.05], [8.262, 3.644, 12.236], [7.524, 7.674, 7.276], [7.779, 2.079, 5.82], [0.487, 0.898, 7.647], [6.834, 8.731, 9.589], [9.886, 4.082, 12.496], [7.997, 10.326, 7.528], [5.934, 3.531, 6.802], [3.774, 6.914, 6.231], [8.319, 2.263, 9.57], [0.556, 1.119, 10.493], [10.091, 7.754, 10.273], [7.532, 3.424, 6.744], [4.714, 4.868, 12.227], [3.947, 5.738, 8.982], [5.308, 9.598, 5.871], [4.627, 8.132, 5.52], [0.841, 7.464, 6.623], [4.285, 0.281, 5.454], [6.968, 1.386, 9.93], [6.544, 9.919, 11.821], [10.072, 9.1, 12.599], [0.24, 10.459, 13.295], [4.343, 5.45, 5.767], [10.422, 6.48, 9.294], [5.918, 5.602, 11.405], [8.445, 3.484, 10.592], [3.332, 6.869, 12.808], [0.638, 1.019, 12.109], [3.01, 6.335, 10.207], [9.453, 0.485, 14.14], [1.712, 0.873, 5.389], [0.504, 5.063, 11.897], [5.054, 1.58, 11.901], [3.708, 3.176, 22.733], [9.04, 10.342, 20.636], [10.425, 6.726, 18.829], [8.908, 8.423, 24.687], [4.851, 8.202, 17.136], [10.205, 3.172, 24.316], [2.294, 8.424, 23.215], [4.957, 3.172, 24.317], [6.429, 10.172, 22.925], [9.035, 8.044, 17.734], [4.89, 1.489, 20.122], [8.957, 6.671, 22.73], [3.877, 10.247, 20.557], [8.908, 1.425, 24.687], [10.205, 6.671, 24.315], [10.206, 10.171, 24.316], [7.542, 1.422, 23.212], [1.312, 4.904, 19.161], [2.5, 6.83, 19.07], [3.74, 3.06, 20.633], [9.334, 7.398, 15.94], [8.957, 10.171, 22.73], [3.659, 8.425, 24.691], [3.591, 4.464, 16.662], [7.759, 3.494, 18.955], [3.659, 4.929, 24.691], [2.293, 4.925, 23.216], [3.893, 6.66, 20.651], [5.03, 8.487, 21.007], [0.849, 4.922, 24.738], [3.659, 1.425, 24.69], [8.909, 4.924, 24.688], [1.18, 6.674, 22.926], [4.056, 6.554, 16.474], [8.959, 3.172, 22.729], [6.102, 8.421, 24.735], [0.342, 9.047, 17.837], [6.43, 3.172, 22.927], [5.427, 4.332, 17.683], [4.956, 10.171, 24.316], [6.508, 8.425, 19.613], [10.344, 8.544, 20.614], [6.101, 1.422, 24.738], [8.079, 3.547, 13.995], [1.18, 3.172, 22.928], [1.18, 10.174, 22.927], [7.543, 4.922, 23.212], [7.852, 1.415, 21.059], [2.292, 1.423, 23.216], [9.184, 6.534, 20.681], [2.85, 3.528, 18.884], [7.542, 8.423, 23.212], [9.165, 3.097, 20.35], [1.654, 5.001, 17.068], [2.577, 1.4, 21.11], [3.708, 10.173, 22.732], [4.956, 6.671, 24.316], [6.429, 6.672, 22.925], [3.708, 6.675, 22.731], [5.01, 4.781, 20.587], [3.629, 2.497, 16.322], [0.851, 8.422, 24.739], [7.822, 8.376, 21.14], [8.166, 9.628, 18.895], [6.458, 5.036, 19.245], [5.293, 6.865, 19.051], [7.754, 5.074, 21.037], [0.851, 1.421, 24.74], [10.449, 3.506, 18.65], [6.101, 4.921, 24.738], [2.485, 8.342, 21.085], [3.99, 9.362, 15.878], [10.317, 4.883, 20.716], [6.063, 1.555, 17.7], [1.389, 1.342, 17.718], [1.315, 8.337, 19.417], [7.689, 1.9, 12.377], [7.881, 6.749, 19.006], [8.494, 2.073, 16.268], [7.426, 8.407, 14.319], [3.763, 1.102, 14.054], [2.462, 9.853, 19.09], [2.503, 5.007, 21.022], [9.375, 4.566, 16.388], [3.408, 4.748, 14.573], [6.549, 0.64, 14.787], [1.456, 10.15, 14.248], [6.855, 8.243, 16.995], [1.813, 7.728, 15.386], [8.033, 1.69, 14.544], [5.1, 9.624, 18.745]]}, "structure_after_r2SCAN": {"cell_angstrom": [10.5, 10.5, 30.0], "elements": "O Si O Si O O O O O O Si O Si O O O O Si O Si O O O Si O O Si O O O O Si Si Si O O Si O Si O O O O O O O Si Si Si O Si O Si Si O Si O O O O Si O Si Si O O O O O O Si O O Hf O O Hf Hf Hf Hf O Hf O O Hf O Hf Hf Hf Hf O Hf O O O Hf O O Hf Hf O O O O O O O O O O O Hf Hf O O O O O Hf O Hf Hf O Hf Hf O O O Hf O O O O O O O Hf O O O O O O O O Ra Ra Ta O O O Ra Ra O O Ra O O O O Ra Ta O", "tags": "0111001110100100101001000110011000001110001100011101000001111011111110112112122221121222211112211221122221221212112122212112111222211211111212111111111111111111111", "positions_angstrom": [[3.092, 1.121, 7.626], [0.292, 7.981, 11.674], [5.412, 5.692, 9.808], [5.947, 8.754, 10.904], [2.183, 6.984, 5.835], [3.866, 6.94, 7.876], [1.461, 2.217, 9.666], [0.319, 6.582, 12.526], [1.802, 8.451, 11.374], [9.058, 6.115, 8.544], [3.161, 7.626, 11.188], [5.565, 9.463, 7.468], [1.804, 0.98, 8.592], [0.453, 5.294, 10.246], [3.583, 2.873, 5.812], [0.832, 9.074, 6.474], [9.494, 1.193, 9.92], [8.568, 6.41, 7.034], [1.402, 10.377, 9.745], [7.041, 9.083, 8.03], [3.903, 4.361, 8.109], [9.975, 1.788, 19.849], [1.005, 6.893, 8.147], [4.42, 4.039, 6.595], [9.868, 6.897, 6.145], [6.241, 7.362, 11.736], [6.365, 1.272, 11.423], [9.535, 0.22, 5.466], [8.294, 2.97, 8.095], [2.08, 4.65, 12.293], [4.328, 8.658, 10.708], [8.001, 0.454, 5.998], [0.483, 0.132, 6.2], [3.167, 1.306, 6.021], [6.786, 10.088, 5.26], [8.024, 4.979, 6.411], [3.398, 5.362, 12.996], [7.323, 5.097, 11.852], [8.281, 3.775, 12.158], [7.524, 7.674, 7.276], [7.779, 2.079, 5.82], [0.487, 0.898, 7.647], [6.869, 8.785, 9.586], [9.944, 4.099, 12.438], [7.997, 10.326, 7.528], [5.934, 3.531, 6.802], [3.774, 6.914, 6.231], [8.316, 2.275, 9.566], [0.51, 1.111, 10.471], [10.047, 7.742, 10.27], [7.532, 3.424, 6.744], [4.799, 5.007, 12.257], [3.947, 5.738, 8.982], [5.308, 9.598, 5.871], [4.627, 8.132, 5.52], [0.841, 7.464, 6.623], [4.285, 0.281, 5.454], [6.913, 1.489, 9.888], [6.431, 10.072, 11.747], [10.091, 9.086, 12.605], [0.073, 10.519, 13.296], [4.343, 5.45, 5.767], [10.418, 6.482, 9.295], [5.949, 5.738, 11.367], [8.534, 3.513, 10.538], [3.34, 6.999, 12.693], [0.53, 1.03, 12.078], [2.993, 6.35, 10.167], [9.136, 0.462, 13.932], [1.712, 0.873, 5.389], [0.574, 5.074, 11.856], [4.938, 1.743, 11.804], [3.475, 3.728, 22.507], [8.785, 10.865, 20.412], [10.228, 7.233, 18.646], [8.675, 8.975, 24.461], [4.69, 8.604, 16.871], [9.972, 3.723, 24.089], [2.061, 8.976, 22.988], [4.724, 3.724, 24.091], [6.196, 10.724, 22.699], [8.835, 8.505, 17.517], [4.664, 1.999, 19.892], [8.724, 7.223, 22.504], [3.617, 10.785, 20.3], [8.675, 1.977, 24.461], [9.972, 7.223, 24.089], [9.973, 10.723, 24.09], [7.309, 1.974, 22.986], [1.085, 5.448, 18.956], [2.291, 7.396, 18.856], [3.537, 3.576, 20.402], [9.132, 7.745, 15.79], [8.724, 10.723, 22.504], [3.426, 8.977, 24.465], [3.393, 4.777, 16.644], [7.631, 4.034, 18.742], [3.426, 5.48, 24.465], [2.06, 5.477, 22.99], [3.669, 7.196, 20.428], [4.792, 9.057, 20.741], [0.616, 5.474, 24.512], [3.426, 1.977, 24.464], [8.675, 5.476, 24.462], [0.947, 7.226, 22.7], [3.825, 6.914, 16.455], [8.726, 3.724, 22.503], [5.869, 8.973, 24.509], [0.097, 9.56, 17.626], [6.197, 3.723, 22.7], [5.263, 4.718, 17.567], [4.723, 10.723, 24.09], [6.284, 8.948, 19.347], [10.098, 9.081, 20.394], [5.868, 1.974, 24.512], [8.036, 3.781, 13.886], [0.946, 3.724, 22.702], [0.947, 10.726, 22.701], [7.31, 5.474, 22.986], [7.622, 1.96, 20.835], [2.059, 1.975, 22.99], [8.978, 7.067, 20.473], [2.672, 4.127, 18.668], [7.309, 8.974, 22.986], [8.985, 3.615, 20.165], [1.393, 5.45, 16.862], [2.353, 1.956, 20.888], [3.475, 10.725, 22.506], [4.723, 7.223, 24.09], [6.196, 7.224, 22.699], [3.475, 7.227, 22.505], [4.8, 5.28, 20.416], [3.395, 2.84, 16.267], [0.617, 8.974, 24.513], [7.564, 8.924, 20.912], [7.911, 10.172, 18.662], [6.264, 5.533, 19.087], [5.121, 7.324, 18.903], [7.531, 5.601, 20.845], [0.617, 1.973, 24.513], [10.277, 4.004, 18.541], [5.868, 5.473, 24.511], [2.249, 8.891, 20.87], [4.248, 9.482, 15.247], [10.102, 5.43, 20.55], [6.027, 2.006, 17.581], [0.972, 1.84, 17.441], [1.08, 8.892, 19.194], [7.576, 2.071, 12.315], [7.695, 7.232, 18.812], [8.742, 2.308, 16.101], [7.15, 8.79, 14.213], [3.62, 1.36, 14.037], [2.185, 10.43, 18.881], [2.278, 5.557, 20.806], [9.114, 4.968, 16.331], [3.352, 5.05, 14.537], [6.423, 1.175, 14.869], [1.218, 10.399, 14.364], [6.685, 8.626, 16.879], [1.646, 7.771, 15.172], [8.015, 1.935, 14.46], [4.826, 10.089, 18.417]]}, "run_times": ["melt and quench of 2 cells with the learned potential PET-MAD, 64 runs (163 atoms): 2,093 to 5,482 s each on 4 vCPUs (AMD EPYC, Intel Xeon).", "r²SCAN relaxation, 128 runs (163 atoms): 359 to 2,235 s each on 16 vCPUs (AMD EPYC, Intel Xeon).", "HSE06 single point, 4 runs (163 atoms): 521 to 1,198 s each on 16 vCPUs (AMD EPYC, Intel Xeon)."]}